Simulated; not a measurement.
{"formula": "YNi6Ge4", "space_group": "P-6m2", "property": "plasma frequency and Fermi velocity", "method": {"name": "r²SCAN", "program": "The DFT code and BoltzTraP2 26.3.1", "known_error": "In our tests on 28 metals, its plasma frequencies missed the measured ones by 13% in the median and were mostly too high, most of all in the magnets Fe and FeSn, at 1.7 and 2.6 times the measured."}, "notes": ["BoltzTraP2 interpolated the bands from 140 irreducible k-points. The sums over the Fermi surface are at 300 K, without spin–orbit coupling. The plasma frequency is Drude's, unscreened. All electrons are taken to have one mean free path λ, which isn't calculated. Correlations that make electrons heavier are left out."], "values": {"plasma_frequency_eV": 3.05, "rms_fermi_velocity_1e5_m_per_s": 2.83, "resistivity_times_mean_free_path_1e-16_ohm_m2": 17.9, "lowest_plasma_frequency_eV": 2.83, "highest_plasma_frequency_eV": 3.44, "resistivity_times_mean_free_path_along_best_axis_1e-16_ohm_m2": 13.4, "resistivity_times_mean_free_path_along_worst_axis_1e-16_ohm_m2": 21.6}, "structure": {"cell": {"a": 6.751, "c": 3.748}, "sites": [["Y", "1a", 0, 0, 0], ["Ni", "3j", 0.5369, 0.4631, 0], ["Ni", "3k", 0.2056, 0.7944, 0.5], ["Ge", "1c", "1/3", "2/3", 0], ["Ge", "3k", 0.8079, 0.1921, 0.5]], "relaxed_in": "r²SCAN", "starting_structure": "a calculated one from the Alexandria database"}, "ground_state": {"method": "r²SCAN", "program": "dft", "energy_above_hull_meV_per_atom": 7, "magnetic_order": "none"}, "notes_on_the_results": {"notes": ["The plasma frequency is 2.83 eV in the ab plane and 3.44 along c, with a root mean square of 3.05. On their own k-mesh, these sums have 0.59 states per eV and atom at the Fermi level.", "The resistivity times λ is 21.6 × 10⁻¹⁶ Ω m² in the ab plane and 13.4 along c, with a harmonic mean of 17.9."]}, "run_times": {"this_property": ["r²SCAN single point with band energies (11 atoms, 396 k-points, bands at 56 k-points): 28 s on 4 vCPUs (AMD EPYC).", "r²SCAN single point with band energies, 2 runs (11 atoms, 396 k-points): 9 s (bands at 140 k-points) and 24 s (bands at 320 k-points) on 16 vCPUs (AMD EPYC).", "BoltzTraP2, band interpolation and Boltzmann transport, 2 runs (11 atoms, 6 bands): 4 s (56 irreducible k-points) and 4 s (140 irreducible k-points) on 4 vCPUs (AMD EPYC).", "Together these used 11 vCPU-minutes."]}}